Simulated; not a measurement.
{"formula": "Fe6Ge5", "space_group": "C2/m", "property": "phonon spectrum", "method": {"name": "harmonic phonons by finite displacements in r²SCAN", "program": "The DFT code for the forces and phonopy 4.13 for the interpolation, with our own scripts for the force constants and sums", "known_error": "In our tests on crystals that r²SCAN makes magnetic metals, the highest optical frequency at Γ, without any longitudinal shift, was typically 4% from the measured one and at worst 19% (12 crystals), but it gave a stable ferromagnet (hcp Co) a large imaginary mode in two programs."}, "notes": ["The force constants are from frozen waves at 6 distinct wavevectors, on a superlattice that is at least 12 Å across.", "The electrons are smeared by 0.15 eV, which weakens any anomaly that comes from the Fermi surface.", "The sums over the modes are given whether or not the crystal survives to each temperature, and leave out anharmonicity, thermal expansion, the electrons' part and the spins' part.", "The k-points can move a metal's low modes far: in our tests a denser mesh raised one by half in one metal, and made a large imaginary one real in another.", "An instability that the Fermi surface causes between the calculated wavevectors could be missed, as could a weak one to a uniform strain.", "The Debye temperature is that of a Debye spectrum with the same mean frequency, and can lie far from the usual one, which rests on the sound waves.", "The dispersion's lines are in the reciprocal axes of the conventional cell, and run from Γ up to the wave that doubles the primitive cell. A point with * is interpolated, which is least sure for the lowest branches, and can make a real mode imaginary.", "Wavevectors q are in the reciprocal axes of the conventional cell.", "The remaining notes are on the crystal's structure and ground state.", "r²SCAN puts the magnetic metals Cr, Fe and Co too low in energy beside many of their compounds, so one that has been made can seem unstable, most of all where that element is among its competing phases.", "r²SCAN can give a metal moments that are too large, or that the real one lacks, and can choose the wrong order."], "values": {"has_imaginary_modes": false, "highest_frequency_cm-1": 327, "optical_frequencies_at_gamma_cm-1": [71, 90, 97, 101, 102, 102, 104, 111, 112, 112, 118, 120, 122, 122, 123, 132, 132, 140, 148, 152, 154, 156, 158, 163, 167, 168, 171, 173, 173, 178, 179, 181, 183, 191, 193, 196, 198, 199, 209, 214, 215, 217, 219, 219, 231, 233, 236, 241, 246, 248, 252, 254, 255, 264, 266, 272, 275, 278, 279, 282, 308, 310, 326], "frequencies_at_zone_boundary_cm-1": {"q = (0, 0, 1/2)": [41, 57, 62, 64, 78, 90, 98, 100, 109, 110, 112, 112, 113, 114, 121, 122, 128, 132, 134, 135, 140, 145, 146, 150, 152, 154, 157, 164, 166, 174, 174, 177, 178, 179, 180, 183, 186, 190, 192, 194, 201, 206, 211, 211, 215, 223, 230, 232, 235, 237, 243, 247, 249, 249, 252, 260, 260, 268, 272, 275, 279, 279, 280, 307, 308, 327], "q = (1, 0, 0)": [63, 67, 71, 82, 82, 83, 90, 95, 98, 105, 114, 116, 116, 117, 122, 122, 124, 125, 129, 132, 138, 140, 141, 153, 154, 158, 159, 161, 170, 172, 173, 176, 177, 177, 183, 184, 184, 187, 198, 198, 206, 207, 208, 211, 216, 223, 225, 233, 233, 236, 236, 245, 248, 257, 258, 264, 266, 268, 272, 272, 273, 279, 284, 286, 320, 326], "q = (1, 0, 1/2)": [64, 69, 79, 80, 80, 84, 85, 102, 102, 104, 108, 111, 114, 115, 117, 126, 130, 130, 131, 135, 137, 140, 146, 147, 155, 155, 162, 163, 170, 174, 175, 176, 179, 180, 180, 184, 185, 195, 197, 198, 209, 209, 210, 212, 217, 219, 220, 231, 234, 238, 239, 242, 248, 249, 252, 255, 260, 269, 273, 276, 280, 282, 286, 289, 319, 325], "q = (1/2, 1/2, 0)": [66, 74, 84, 84, 88, 90, 94, 99, 105, 106, 108, 111, 118, 123, 123, 124, 127, 134, 134, 137, 138, 141, 142, 144, 147, 149, 153, 160, 160, 165, 170, 172, 176, 180, 182, 189, 191, 194, 197, 197, 201, 203, 208, 213, 215, 216, 219, 226, 231, 234, 238, 245, 245, 248, 257, 258, 261, 265, 273, 276, 282, 292, 298, 305, 307, 322], "q = (1/2, 1/2, 1/2)": [69, 74, 78, 85, 87, 93, 100, 102, 105, 106, 108, 116, 118, 120, 126, 129, 130, 132, 134, 135, 136, 141, 146, 148, 151, 154, 155, 159, 159, 168, 168, 172, 177, 183, 184, 188, 189, 191, 196, 196, 200, 200, 206, 207, 212, 220, 224, 227, 228, 232, 240, 240, 245, 251, 254, 258, 262, 270, 274, 276, 282, 291, 298, 305, 306, 322]}, "dispersion_cm-1": {"(ζ, 0, 0)": {"ζ = 0": [0, 0, 0, 71, 90, 97, 101, 102, 102, 104, 111, 113, 113, 118, 120, 122, 122, 123, 132, 132, 140, 148, 152, 153, 156, 158, 163, 167, 168, 171, 173, 173, 178, 179, 181, 183, 191, 193, 196, 198, 199, 209, 214, 215, 217, 219, 219, 231, 233, 236, 241, 246, 248, 252, 254, 255, 264, 266, 272, 275, 278, 279, 282, 308, 310, 326], "ζ = 1/2*": [39, 44, 84, 88, 91, 92, 96, 102, 102, 108, 109, 112, 114, 115, 119, 122, 125, 130, 134, 135, 138, 140, 142, 144, 147, 153, 157, 161, 163, 165, 171, 175, 179, 179, 183, 183, 196, 197, 198, 200, 201, 206, 207, 209, 212, 221, 223, 234, 235, 237, 239, 244, 247, 250, 253, 260, 262, 265, 268, 276, 282, 282, 300, 302, 309, 322], "ζ = 1": [63, 67, 71, 82, 82, 83, 90, 95, 98, 105, 114, 116, 116, 117, 122, 122, 124, 125, 129, 132, 138, 140, 141, 153, 154, 158, 159, 161, 170, 172, 173, 176, 177, 177, 183, 184, 184, 187, 198, 198, 206, 207, 208, 211, 216, 223, 225, 233, 233, 236, 236, 245, 248, 257, 258, 264, 266, 268, 272, 272, 273, 279, 284, 286, 320, 326]}, "(0, ζ, 0)": {"ζ = 0": [0, 0, 0, 71, 90, 97, 101, 102, 102, 104, 111, 113, 113, 118, 120, 122, 122, 123, 132, 132, 140, 148, 152, 153, 156, 158, 163, 167, 168, 171, 173, 173, 178, 179, 181, 183, 191, 193, 196, 198, 199, 209, 214, 215, 217, 219, 219, 231, 233, 236, 241, 246, 248, 252, 254, 255, 264, 266, 272, 275, 278, 279, 282, 308, 310, 326], "ζ = 1/2*": [45, 60, 70, 77, 90, 94, 97, 100, 101, 102, 109, 114, 116, 118, 124, 128, 130, 130, 133, 134, 141, 142, 143, 147, 150, 152, 154, 163, 167, 170, 171, 171, 177, 183, 183, 184, 188, 192, 197, 198, 201, 203, 206, 215, 219, 222, 223, 227, 228, 238, 241, 244, 247, 250, 254, 258, 259, 263, 271, 275, 279, 286, 290, 300, 315, 326], "ζ = 1": [63, 67, 71, 82, 82, 83, 90, 95, 98, 105, 114, 116, 116, 117, 122, 122, 124, 125, 129, 132, 138, 140, 141, 153, 154, 158, 159, 161, 170, 172, 173, 176, 177, 177, 183, 184, 184, 187, 198, 198, 206, 207, 208, 211, 216, 223, 225, 233, 233, 236, 236, 245, 248, 257, 258, 264, 266, 268, 272, 272, 273, 279, 284, 286, 320, 326]}, "(0, 0, ζ)": {"ζ = 0": [0, 0, 0, 71, 90, 97, 101, 102, 102, 104, 111, 113, 113, 118, 120, 122, 122, 123, 132, 132, 140, 148, 152, 153, 156, 158, 163, 167, 168, 171, 173, 173, 178, 179, 181, 183, 191, 193, 196, 198, 199, 209, 214, 215, 217, 219, 219, 231, 233, 236, 241, 246, 248, 252, 254, 255, 264, 266, 272, 275, 278, 279, 282, 308, 310, 326], "ζ = 1/4*": [23, 32, 58, 70, 80, 90, 94, 102, 102, 106, 109, 112, 112, 120, 121, 125, 125, 128, 132, 136, 146, 147, 148, 152, 155, 159, 159, 164, 170, 170, 173, 173, 175, 180, 182, 182, 191, 194, 195, 196, 199, 201, 211, 215, 216, 222, 227, 228, 234, 236, 244, 246, 248, 251, 254, 258, 262, 267, 272, 275, 278, 279, 281, 308, 309, 326], "ζ = 1/2": [41, 57, 62, 64, 78, 90, 98, 100, 109, 110, 112, 112, 113, 114, 121, 122, 128, 132, 134, 135, 140, 145, 146, 150, 152, 154, 157, 164, 166, 174, 174, 177, 178, 179, 180, 183, 186, 190, 192, 194, 201, 206, 211, 211, 215, 223, 230, 232, 235, 237, 243, 247, 249, 249, 252, 260, 260, 268, 272, 275, 279, 279, 280, 307, 308, 327]}}, "density_of_states": {"bin_width_cm-1": 20, "percent_of_modes": [0, 0, 1, 4, 7, 10, 10, 10, 10, 10, 8, 8, 8, 7, 4, 2, 2]}, "mean_frequency_cm-1": 182, "mean_frequency_by_element_cm-1": {"Fe": 194, "Ge": 167}, "debye_temperature_of_the_mean_frequency_K": 349, "widest_gap_cm-1": 0, "zero_point_energy_meV_per_atom": 33.8, "vibrational_free_energy_meV_per_atom": {"50 K": 33, "100 K": 31, "200 K": 14, "298 K": -13, "600 K": -140, "1000 K": -366}, "vibrational_entropy_J_per_K_mol_atoms": {"50 K": 2.3, "100 K": 9.3, "200 K": 22.1, "298 K": 31.1, "600 K": 47.8, "1000 K": 60.4}, "isochoric_heat_capacity_J_per_K_mol_atoms": {"50 K": 5.7, "100 K": 14.7, "200 K": 21.4, "298 K": 23.2, "600 K": 24.5, "1000 K": 24.8}, "isochoric_specific_heat_at_298_K_J_per_g_K": 0.366, "mean_on_site_force_constant_N_per_m": {"Fe": 138, "Ge": 138}, "rms_displacement_along_one_axis_at_298_K_Å": {"Fe": 0.08, "Ge": 0.08}, "rms_displacement_along_one_axis_at_0_K_Å": {"Fe": 0.043, "Ge": 0.041}, "rms_displacement_by_axis_at_298_K_Å": {"Fe": {"a": 0.081, "b": 0.076, "c": 0.082}, "Ge": {"a": 0.083, "b": 0.076, "c": 0.082}}}, "structure": {"cell": {"a": 9.848, "b": 7.941, "c": 7.772, "beta": 107.58}, "sites": [["Fe", "4e", 0.25, 0.25, 0], ["Fe", "4g", 0, 0.2514, 0], ["Fe", "4i", 0.0634, 0, 0.7728], ["Fe", "4i", 0.387, 0, 0.52], ["Fe", "8j", 0.1988, 0.247, 0.3231], ["Ge", "4i", 0.1386, 0, 0.5018], ["Ge", "4i", 0.151, 0, 0.1108], ["Ge", "4i", 0.346, 0, 0.8849], ["Ge", "8j", 0.0603, 0.3024, 0.7123]], "relaxed_in": "r²SCAN", "starting_structure": "a calculated one from the Materials Project"}, "ground_state": {"method": "r²SCAN", "program": "dft", "energy_above_hull_meV_per_atom": 103, "magnetic_order": "ferromagnetic"}, "notes_on_the_results": {"notes": ["The zone's boundary is listed only where a wave doubles the cell. The softest mode there has 54% of its kinetic energy on Ge and 46% on Fe, and moves the atoms mostly along a.", "The spectrum has no gap wider than 6 cm⁻¹.", "The forces are those of its calculated ferromagnetic order at 0 K."]}, "run_times": {"this_property": ["r²SCAN single point, 170 runs (spin-polarised): from 44 s (22 atoms, 144 k-points) to 9.2 min (44 atoms, 72 k-points) on 16 vCPUs (AMD EPYC), summing to 12 h.", "phonopy, phonon spectrum and thermal properties from given force constants (22 atoms): 2 s on 4 vCPUs (AMD EPYC).", "phonopy, phonon density of states from given force constants (22 atoms): 2 s on 4 vCPUs (AMD EPYC).", "phonopy, phonon dispersion from given force constants (22 atoms): 2 s on 4 vCPUs (AMD EPYC).", "Together these used 188 vCPU-hours."]}}